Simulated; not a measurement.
{"formula": "TiNbPd", "space_group": "P4/nmm", "property": "Bader charges", "method": {"name": "r²SCAN, with Bader's analysis of the density", "program": "our DFT code", "known_error": "In our tests on over 100 crystals, our DFT code's and VASP's mean charges of an element differed by 0.01 e in the median, and by about 0.3 e at most, in perchlorates, where our DFT code's match a calculation with all the electrons."}, "notes": ["A Bader charge is not an oxidation state: in a salt it's usually smaller, and in an alloy it also counts how the atoms share the space.", "Our own script averages the atoms' charges, and gives any maximum of the density on a bond between two like atoms of a non-metal or metalloid to those atoms.", "Electrons between the atoms, as in an electride, count as an atom's unless the density has a maximum there."], "structure": {"origin_choice": 2, "cell": {"a": 3.289, "c": 9.105}, "sites": [["Ti", "2c", 0.25, 0.25, 0.2317], ["Nb", "2c", 0.25, 0.25, 0.5801], ["Pd", "2c", 0.25, 0.25, 0.9104]], "relaxed_in": "r²SCAN", "starting_structure": "a calculated one from the Alexandria database"}, "values": {"mean_charges_e": {"Ti": 1.23, "Nb": -0.26, "Pd": -0.98}, "mean_basin_volumes_Å3": {"Ti": 10.9, "Nb": 19.0, "Pd": 19.3}}, "ground_state": {"method": "r²SCAN", "program": "our DFT code", "energy_above_hull_meV_per_atom": 16, "magnetic_order": "none"}, "run_times": {"this_property": ["Our DFT code, r²SCAN single point with Bader charges (6 atoms, 864 k-points): 19 s on 4 vCPUs (AMD EPYC)."]}}